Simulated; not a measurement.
{"material": "amorphous Al₈₉La₁₁ oxynitride with 43% N", "nominal_atomic_percent": {"Al": 39.83, "La": 4.92, "N": 23.76, "O": 31.49}, "how_its_cells_were_made": "The learned potential PET-MAD-S 1.6 cooled 6 melts of about 102 atoms (starting temperature 3200 to 3900 K) at 71 to 85 K/ps, with its pressure corrected to DFT's, to 45% of their starting temperature, and then to 300 K in a few ps. VASP, in r²SCAN+rVV10 without spin, then relaxed each glass's atoms and volume at 0 K. Springs kept the hot anions from pairing. So fast a quench leaves more disorder than a real glass has, and the composition may really crystallise or unmix.", "cell": "Number 2 of 6. One cell's values scatter about the glass's.", "atoms_in_the_cell": {"Al": 41, "La": 5, "N": 24, "O": 33}, "structure": {"method": "A learned potential's quench, last relaxed in r²SCAN+rVV10 by our DFT code.", "cubic_cell_side_angstrom": 10.707, "positions_angstrom": {"Al": [[7.6, 4.52, 1.94], [0.3, 1.43, 0.95], [7.14, 7.69, 2.71], [5.24, 5.21, 3.38], [8.28, 10.2, 1.28], [6.27, 0.07, 3.54], [8.93, 0.75, 3.43], [5.01, 5.93, 0.88], [5.69, 8.9, 1.16], [4.78, 6.49, 5.9], [10.47, 5.73, 1.46], [5.91, 3.55, 9.95], [9.17, 1.42, 9.16], [3.96, 8.56, 10.01], [6.75, 3.76, 4.98], [0.83, 5.46, 6.51], [6.01, 6.2, 8.75], [9.08, 5.74, 4.49], [3.66, 3.84, 5.31], [4.69, 9.46, 7.07], [8.66, 4.5, 9.74], [0.71, 8.59, 0.64], [1.88, 9.66, 4.84], [0.44, 6.49, 9.03], [3.57, 5.1, 8.93], [2.16, 2.32, 10.14], [4.52, 8.55, 4.3], [7.66, 3.78, 7.38], [9.92, 8.33, 3.26], [7.21, 1.75, 0.69], [10.5, 8.42, 6.33], [2.57, 7.41, 7.56], [2.57, 2.85, 7.33], [7.5, 8.66, 5.39], [8.26, 0.99, 6.03], [0.09, 3.12, 8.36], [3.55, 0.96, 4.94], [5.59, 1.89, 7.09], [2.66, 3.8, 2.03], [0.51, 0.92, 5.85], [4.81, 0.61, 9.61]], "La": [[7.59, 9.4, 8.71], [1.99, 6.6, 3.61], [3.08, 10.7, 1.73], [1.33, 10.2, 8.87], [0.39, 3.08, 3.87]], "N": [[2.89, 3.47, 9.01], [0.15, 7.45, 1.97], [5.71, 8.17, 5.93], [2.05, 2.25, 1.29], [5.11, 5.16, 10.02], [5.2, 4.77, 5.18], [4.91, 10.01, 0.09], [3.95, 2.24, 6.21], [9.7, 1.43, 4.97], [0.97, 2.07, 7.15], [7.53, 3.67, 0.33], [1.78, 0.77, 4.45], [8.38, 7.46, 4.02], [7.08, 2.41, 6.12], [0.12, 5.42, 4.84], [0.74, 7.2, 7.27], [5.56, 0.22, 7.93], [8.95, 3.14, 8.53], [8.26, 0.47, 10.43], [0.26, 1.89, 9.84], [7.37, 0.84, 2.27], [7.48, 10.45, 4.9], [5.8, 9.0, 3.0], [3.38, 8.88, 8.26]], "O": [[0.62, 10.39, 0.83], [6.49, 6.07, 2.03], [5.98, 7.87, 9.16], [9.98, 5.51, 10.45], [8.05, 4.81, 5.62], [4.62, 5.94, 7.64], [1.25, 4.89, 1.91], [7.58, 5.37, 8.52], [2.39, 4.48, 6.41], [9.92, 1.85, 2.24], [3.08, 7.14, 5.86], [3.03, 0.83, 9.72], [5.57, 1.95, 10.6], [0.02, 8.13, 9.78], [2.77, 3.75, 3.8], [8.9, 0.47, 7.67], [6.62, 3.88, 3.22], [0.25, 4.86, 8.1], [4.58, 7.56, 0.75], [2.85, 8.88, 3.52], [0.8, 9.94, 6.48], [4.67, 0.85, 3.59], [8.78, 8.49, 6.66], [6.06, 3.22, 8.24], [0.4, 8.49, 4.59], [2.4, 8.8, 0.18], [7.5, 8.57, 1.1], [9.39, 9.87, 2.64], [3.71, 9.94, 5.59], [4.51, 6.78, 3.82], [9.15, 5.06, 2.6], [4.16, 4.82, 1.96], [2.34, 6.36, 9.11]]}}, "density": {"method": "The volume that VASP's r²SCAN+rVV10 gave after the learned potential's quench.", "known_error": "It was 4% from the measured density (root mean square) in 45 oxide glasses and dense films.", "g_per_cm3": 3.61}, "thermal_conductivity": {"method": "Calculated by the harmonic theory of Allen and Feldman, in r²SCAN+rVV10 without spin, by our plane-wave PAW DFT code. That relaxed the cell's atoms again at its volume, to 0.003 eV/Å, and found its force constants by perturbation theory, at 500 eV and Γ. They were interpolated to 4×4×4 wavevectors, with the long-ranged forces of the Born charges. A mode's diffusivity sums its couplings to the others by the heat flux, and we gave that sum's delta function a Gaussian's standard deviation of 1.4 meV, which is four spacings of the lower half of the modes. The modes have Bose–Einstein statistics, and the structure is frozen at every temperature. Anharmonicity, the long free paths of sound waves, any electrons' heat and a film's interfaces are left out.", "known_error": "It usually reads low, and it failed its check on films. For about 55 bulk oxide glasses at room temperature, it gave a median 0.8 of the measured value, and 0.65 to 1.1 for eight in ten. About a quarter of those were measured as diffusivities, which we multiplied by our own heat capacities. For 19 oxide and nitride films the median was 0.8 too, but that range was 0.5 to 1.6, and it predicted the changes between one laboratory's films no better than assuming none. In–Zn and In–Ga–Zn oxides read 0.45 to 0.75, and no oxide of Hf or Zr could be checked. Other temperatures are nearly unchecked, and the cold values can be much lower still, as Si₃N₄'s was at 100 K.", "at_300_k_w_per_m_k": 1.2, "along_x_y_and_z_at_300_k_w_per_m_k": [1.2, 1.18, 1.21], "by_temperature_w_per_m_k": {"100 K": 0.438, "150 K": 0.715, "200 K": 0.929, "250 K": 1.09, "300 K": 1.2, "400 K": 1.35, "500 K": 1.43, "600 K": 1.48}}, "dielectric_response": {"method": "Perturbation theory in r²SCAN+rVV10 by our DFT code, on a shifted 2×2×2 mesh, with the ions' part from the harmonic modes at Γ. One soft mode can dominate that part in a cell.", "known_error": "These weren't themselves checked against measurements. In 356 oxide cells both constants were a median 2% above those of a method in VASP, whose static constant erred by about 25% against measured oxides. That one was 1.6 to 1.8 times too high for five of nine films with much La or Zr, and only 0.4 to 0.6 of the four highest measured constants, those of Nb₂O₅, SrTa₂O₆, LaLuO₃ and a bismuth borate.", "electronic_dielectric_constant": 3.65, "static_dielectric_constant": 11.4, "mean_born_charges_e": {"Al": 2.61, "La": 3.92, "N": -2.39, "O": -2.1}}, "run_times": ["r²SCAN+rVV10 relaxation, perturbation theory with a field and Allen–Feldman sums in our DFT code (103 atoms): 557 s on 16 vCPUs (Intel Xeon)."]}